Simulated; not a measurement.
{"formula": "ReH6Cl12", "space_group": "P-1", "property": "electric field gradients and quadrupole couplings", "method": {"name": "r²SCAN+rVV10", "program": "dft", "known_error": "In our tests on 74 crystals, none a known magnet or with a U, 83 quadrupole couplings lay typically 10% from the measured ones, but small ones can be far off, and in four salts with nearly degenerate d orbitals Fe's Mössbauer splittings were mostly 1.6 to 3 times too large."}, "notes": ["The gradients are for atoms at rest. Vzz is the tensor's principal value of largest size. A coupling is the size of eQVzz/h, for the isotope's tabulated quadrupole moment Q (Stone, IAEA, INDC(NDS)-0833, 2021). A site's number counts its element's sites in the structure's order. The gradients are calculated with harder PAW data than usual, which can change the gradients at elements other than Re by about a tenth.", "Spin–orbit coupling is left out, which can move the gradients at and beside Re. In our tests it moved some heavy elements' by next to nothing, and Bi's in Bi₂Se₃ by over half.", "The gradients are those of the magnetic state, whose order, uneven filling of the orbitals or slight distortion can give a site a gradient or an asymmetry that the structure's symmetry forbids. Where it makes a site's atoms differ, the largest is given. An NQR line leaves out the hyperfine field of that order, which would split it.", "Our tests had no ²H.", "The remaining notes are on the crystal's structure and ground state.", "Without a U, the gap in r²SCAN+rVV10 of a compound with moments on an open d shell can be several times too narrow.", "The magnetic orders were compared without spin–orbit coupling, which is strong on Re, and can change which is lowest.", "r²SCAN+rVV10 can choose the wrong magnetic order, or give one to a crystal that really has none."], "caution": "The crystal's structure or ground state is in some doubt; see the notes after the results.", "structure": {"cell": {"a": 6.17, "b": 7.478, "c": 8.993, "alpha": 105.18, "beta": 97.29, "gamma": 93.75}, "sites": [["Re", "1a", 0, 0, 0], ["H", "2i", 0.0631, 0.7926, 0.4918], ["H", "2i", 0.2947, 0.6876, 0.2658], ["H", "2i", 0.3702, 0.4075, 0.6369], ["Cl", "2i", 0.1124, 0.7431, 0.8411], ["Cl", "2i", 0.1272, 0.179, 0.8521], ["Cl", "2i", 0.2374, 0.3861, 0.5069], ["Cl", "2i", 0.2515, 0.8845, 0.4945], ["Cl", "2i", 0.3349, 0.0566, 0.1526], ["Cl", "2i", 0.3708, 0.5595, 0.163]], "relaxed_in": "r²SCAN+rVV10", "starting_structure": "a calculated one from the Alexandria database"}, "values": {"sites": {"Re": {"Vzz_1e21_V_per_m2": 24.9, "asymmetry": 0.29, "Vzz_axis": "at 38° to its shortest bond (to Cl)", "isotope": "187Re", "quadrupole_coupling_size_MHz": 1166, "highest_NQR_line_MHz": 344}, "H1": {"Vzz_1e21_V_per_m2": 2.1, "asymmetry": 0.02, "isotope": "2H", "quadrupole_coupling_size_MHz": 0.145, "highest_NQR_line_MHz": 0.11}, "H2": {"Vzz_1e21_V_per_m2": 2.14, "asymmetry": 0.01, "isotope": "2H", "quadrupole_coupling_size_MHz": 0.148, "highest_NQR_line_MHz": 0.112}, "H3": {"Vzz_1e21_V_per_m2": 2.09, "asymmetry": 0.01, "isotope": "2H", "quadrupole_coupling_size_MHz": 0.145, "highest_NQR_line_MHz": 0.109}, "Cl1": {"Vzz_1e21_V_per_m2": 13.0, "asymmetry": 0.24, "isotope": "35Cl", "quadrupole_coupling_size_MHz": 25.7, "highest_NQR_line_MHz": 13.0}, "Cl2": {"Vzz_1e21_V_per_m2": 13.7, "asymmetry": 0.68, "isotope": "35Cl", "quadrupole_coupling_size_MHz": 27.0, "highest_NQR_line_MHz": 14.5}, "Cl3": {"Vzz_1e21_V_per_m2": 28.1, "asymmetry": 0.15, "isotope": "35Cl", "quadrupole_coupling_size_MHz": 55.5, "highest_NQR_line_MHz": 27.8}, "Cl4": {"Vzz_1e21_V_per_m2": 27.6, "asymmetry": 0.2, "isotope": "35Cl", "quadrupole_coupling_size_MHz": 54.6, "highest_NQR_line_MHz": 27.5}, "Cl5": {"Vzz_1e21_V_per_m2": 12.5, "asymmetry": 0.47, "isotope": "35Cl", "quadrupole_coupling_size_MHz": 24.6, "highest_NQR_line_MHz": 12.8}, "Cl6": {"Vzz_1e21_V_per_m2": 27.7, "asymmetry": 0.17, "isotope": "35Cl", "quadrupole_coupling_size_MHz": 54.7, "highest_NQR_line_MHz": 27.5}}}, "ground_state": {"method": "r²SCAN+rVV10", "program": "dft", "energy_above_hull_meV_per_atom": 21, "magnetic_order": "ferromagnetic", "kind_of_order_is_decided_in_this_method": false}, "notes_on_the_results": {"notes": ["By Löwdin's projections, Re's d orbitals hold 5.16 electrons, and dxy + dx²−y² − (dxz + dyz)/2 − dz² is +0.34, with z along the axis of Vzz. These counts move charge from anions to cations, so they compare only between sites with like neighbours, and to about 0.03 electron. A positive imbalance makes Vzz more positive, but uneven p orbitals, which aren't counted, often outweigh it.", "The remaining notes are on the crystal's structure and ground state.", "The crystal's relaxation began in space group R-3 with 19 atoms in the primitive cell, and didn't keep that symmetry.", "The magnetic order is undecided, since the lowest states are too close to rank with confidence."]}, "run_times": {"this_property": ["r²SCAN+rVV10 single point with electric field gradients (19 atoms, 120 k-points, spin-polarised, 800 eV cutoff): 89 s on 16 vCPUs (AMD EPYC).", "r²SCAN+rVV10 single point (19 atoms, 120 k-points, spin-polarised): 90 s on 16 vCPUs (Intel Xeon).", "Together these used 48 vCPU-minutes."]}}